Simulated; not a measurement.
{"material": "amorphous La₄₄Zr₃₂Al₂₄ oxynitride with 27% N", "family": "amorphous high-κ oxides", "design": {"base": "La", "second": "Zr", "second_percent": 32, "third": "Al", "third_percent": 24, "fourth": null, "fourth_percent": 0, "nitrogen": 27}, "nominal_atomic_percent": {"Al": 9.75, "La": 17.87, "N": 16.04, "O": 43.36, "Zr": 12.99}, "method": "The learned potential PET-MAD-S 1.6 cooled 6 melts of about 100 atoms (starting temperature 3800 to 4200 K) at 84 to 92 K/ps, with its pressure corrected to DFT's, to 45% of their starting temperature, and then to 300 K in a few ps. r²SCAN+rVV10 then relaxed each glass's atoms and volume at 0 K. Springs kept the hot anions from pairing. So fast a quench leaves more disorder than a real glass has, and the composition may really crystallise or unmix. VASP then calculated the cells in r²SCAN+rVV10 at one k-point, without spin. A cell counts as relaxed if no force is over 0.15 eV/Å. A learned potential proposes how the ions follow a strain or a field, and directions in which it slides are pinned. That can leave one cell's modulus a fifth too high. The moduli are Voigt's averages, an upper bound. Neighbours are counted within 1.32 times the cation's usual distance to its three nearest anions, and their means are over the cations. The mean bond length averages each kind of bond's median. The formation energy is from the elements' crystals and molecules, whose runs had their own cutoff and k-meshes, with no correction. The electrons' responses are plain r²SCAN's. The spectrum is of independent electrons on a finer mesh, with the empty bands raised by HSE06's shift. Tauc's line is fitted where α is 30,000 to 200,000 per cm, and no gap is given where it ends well below the cells' lowest transitions. The index is at 633 nm, from ε∞ in a finite field, with that spectrum's dispersion.", "check_against_measurements": {"summary": "Against measurements on dense films and bulk glasses of oxides and oxynitrides, this method's mean error, and its root-mean-square error in a change, were: density 1% low and 5% (45 cases); Young's modulus 18% low and 21% (29 cases); index 1% high and 3% (34 cases); dielectric constant κ 3% low and 37% (76 cases); Tauc gap 13% low and 23% (31 cases, and 1 with no value). Over amorphous materials of all sorts, they were 1% high and 2% for 50 bond lengths, and 1% high and 13% for 53 coordination numbers. No formation energy or thermal conductivity was compared.", "properties": {"density": {"bar": "met", "least_change_taken_as_resolved": "12%"}, "Young's modulus": {"bar": "missed, with an error in a change of 21% (23% among films), against a bar of 11% and 64% for predicting no change", "least_change_taken_as_resolved": "26%"}, "refractive index": {"bar": "missed, with an error in a change of 4.1% among films, against a bar of 3.5% and 19% for predicting no change", "least_change_taken_as_resolved": "7%"}, "dielectric constant κ": {"bar": "missed, with an error in a change of 37% (45% among films), against a bar of 15% and 90% for predicting no change", "least_change_taken_as_resolved": "57%"}, "Tauc gap": {"bar": "missed, with an error in a change of 23%, against a bar of 9% and 39% for predicting no change", "least_change_taken_as_resolved": "26%"}, "mean bond length": {"bar": "missed, with an error in a change of 2.7% among films, against a bar of 2% and 22% for predicting no change", "least_change_taken_as_resolved": "4%"}, "mean coordination number": {"bar": "missed, with an error in a change of 13% (15% among films), against a bar of 10% and 69% for predicting no change", "least_change_taken_as_resolved": "17%"}}}, "known_limit": "In the comparison with measurements, five of nine films with much La or Zr had a calculated κ of 1.6 to 1.8 times the measured one, though two of LaLuO₃ had a third too little. So a rise in κ that comes from adding either may not be real.", "density_g_per_cm3": {"mean": 5.403, "standard_error": 0.028, "cells": 6}, "youngs_modulus_gpa": {"mean": 98.111, "standard_error": 2.742, "cells": 6}, "refractive_index": {"mean": 2.188, "standard_error": 0.009, "cells": 4}, "static_dielectric_constant": {"mean": 22.111, "standard_error": 0.741, "cells": 4}, "tauc_gap_ev": {"mean": 3.759, "standard_error": 0.055, "cells": 4}, "mean_coordination": {"mean": 5.684, "standard_error": 0.038, "cells": 6}, "mean_bond_length_angstrom": {"mean": 2.261, "standard_error": 0.006, "cells": 6}, "formation_energy_ev_per_atom": {"mean": -3.008, "standard_error": 0.004, "cells": 6}, "reuss_lower_bound_on_youngs_modulus_gpa": 84.057, "neighbours": {"Al": {"N": {"number": 1.373, "median_distance_angstrom": 1.861}, "O": {"number": 2.729, "median_distance_angstrom": 1.784}}, "La": {"N": {"number": 1.374, "median_distance_angstrom": 2.588}, "O": {"number": 5.234, "median_distance_angstrom": 2.472}}, "N": {"Al": {"number": 0.844, "median_distance_angstrom": 1.861}, "La": {"number": 1.531, "median_distance_angstrom": 2.588}, "Zr": {"number": 1.823, "median_distance_angstrom": 2.133}}, "O": {"Al": {"number": 0.617, "median_distance_angstrom": 1.784}, "La": {"number": 2.146, "median_distance_angstrom": 2.472}, "Zr": {"number": 1.008, "median_distance_angstrom": 2.128}}, "Zr": {"N": {"number": 2.244, "median_distance_angstrom": 2.133}, "O": {"number": 3.372, "median_distance_angstrom": 2.128}}}, "spectrum": {"note": "Near and below the gap it includes the defect states that so fast a quench leaves.", "photon_energy_ev": [2.8, 3.3, 3.8, 4.3, 4.8, 5.3, 5.8, 6.3, 6.8], "epsilon_2": [0.0, 0.0, 0.042, 0.541, 1.716, 2.692, 3.474, 4.161, 4.612]}, "notes_on_the_results": {"remarks": ["HSE06's highest filled and lowest empty levels at Γ, which may be a defect's, lie 3.73, 3.62, 3.93, 3.90 eV apart in the cells. It puts the six levels on each side of the gap 0.88 eV further apart, on average, than r²SCAN does.", "Tauc's line is fitted to the cells' mean r²SCAN spectrum of independent electrons, raised by that much, where α is 30,000 to 200,000 cm⁻¹. α first reaches 10,000 cm⁻¹ at 4.05 eV and 100,000 cm⁻¹ at 4.60 eV.", "The cells' own indices are 2.177, 2.197, 2.168, 2.209, and those cells' mean density is 5.374 g/cm³."]}, "run_times": ["melt and quench on the learned potential PET-MAD-S 1.6 (with VASP's single points, to correct its pressure), 6 runs (96 to 101 atoms): 5,329 to 7,775 s each on 4 vCPUs (AMD EPYC).", "r²SCAN+rVV10 relaxation in VASP, 6 runs (96 to 101 atoms): 376 to 2,618 s each on 16 vCPUs (AMD EPYC, Intel Xeon).", "r²SCAN response to a field in VASP, 4 runs (96 to 101 atoms): 1,990 to 3,060 s each on 16 vCPUs (AMD EPYC, Intel Xeon).", "r²SCAN+rVV10 force constants in VASP, 4 runs (96 to 101 atoms): 588 to 921 s each on 16 vCPUs (AMD EPYC, Intel Xeon).", "r²SCAN+rVV10 elastic constants in VASP, 6 runs (96 to 101 atoms): 1,034 to 1,710 s each on 16 vCPUs (AMD EPYC, Intel Xeon).", "HSE06 levels in VASP, 4 runs (96 to 101 atoms): 335 to 562 s each on 16 vCPUs (AMD EPYC, Intel Xeon).", "r²SCAN optical spectrum in VASP, 4 runs (96 to 101 atoms): 935 to 1,139 s each on 16 vCPUs (AMD EPYC, Intel Xeon)."]}